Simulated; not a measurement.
{"material": "LuNi2Al3", "space_group": "P6/mmm (191)", "method": "Plane-wave PAW DFT in our DFT code, on a perfect, fully ordered crystal, which may really be disordered, or stable only at another pressure or temperature. The main method, r²SCAN, relaxed it at 0 K within its space group, and searched its primitive cell for a lower electronic or magnetic state. Its Fermi surface is in r²SCAN, PBEsol, LAK (the meta-GGA of Lebeda, Aschebrock and Kümmel), HSE06 and r²SCAN with spin–orbit coupling, all from that structure and any moments, with no further search. Spin–orbit coupling is left out unless it's named. The interpolated bands were cut into sheets at a row of energies, for a thermal mean at 295 K, and Chambers's formula was summed over the electrons' semiclassical orbits on them, without magnetic breakdown. Except in any section on phonons, the scattering isn't calculated. Every state is assumed to have either the same mean free path λ or the same relaxation time, whose size then cancels from the weak-field Hall coefficient. In r²SCAN, PBEsol, LAK, HSE06 and r²SCAN with spin–orbit coupling the sheets are the program's coarser ones, since the run with the usual ones failed. The Hall tensors for assumed scattering in r²SCAN, PBEsol, LAK, HSE06 and r²SCAN with spin–orbit coupling, at 295 K, and any bands' parts of them, come instead from further runs, in which our own code summed the weak-field limit of Chambers's formula over the sheets' triangles, with no orbits. Those sheets were cut at the usual accuracy, though in PBEsol, LAK, HSE06 and r²SCAN with spin–orbit coupling without the program's optional refinement.", "definitions": "The Hall tensor R is that of E = (R B) × J, and is negative for electrons. Its mean is a third of its trace. The Hall density is 1/|eR|, from that mean, and counts the carriers only for a single round pocket. ρλ is the resistivity times an equal path, and its mean is that of the mean conductivity. The Hall mobility is the size of the mean R over the mean resistivity, so in an anisotropic metal it mixes directions. It's left out where the anisotropy is extreme, or puts it above the mobility for every choice of axes. The ballistic conductance is per area of the named plane. x lies along a, y in the plane of a and b, and z at right angles to both.", "tests": "Our tests, as shares of a Hall tensor's largest component (or of 0.5e-10 m³/C, if that is more), for assumed scattering: in the main method, finer meshes and sheets moved about 4,000 metals' tensors at 0 K by a median 0.3%, about one in 100 by over 10%, and the worst by 56%. Our own sum over the triangles stands in for the orbits where the usual sheets failed, where ρλ differs over tenfold between directions, or where the tensors at 0 and 295 K lie very far apart. In PBEsol, VASP with BoltzTraP2 repeated 131 cells of up to 8 atoms within a median 2.5% for equal paths and 5% for equal times, though a tenth were over about 20% off, and the worst 73%. The finer settings moved the mean transverse magnetoresistance at 100 T nm by a median 0.3% of itself and up to 20%, where it's over 0.001%. HSE06's k-mesh is twice as coarse as the others', and neither it nor the phonons' meshes were tested.", "lab_check": "Our Hall coefficients missed their lab check, which was fixed beforehand for equal paths. In 15 nonmagnetic compounds at room temperature, two of them silicides and none an aluminide, the main method's differed from the measured ones by a median 59%, with one sign wrong, and 5 of 14 elements' signs were wrong too. For equal times the compounds' differed by 57%, with no sign wrong. With the phonons' own scattering they differed by 39%, with no sign wrong, in the 14 that gave a value. Most of the measurements are of films or were read off figures, and three doubtful ones were left out. Other studies of three of our worst misses, which we looked for only afterwards, differ from those used by up to tenfold and lie nearer to ours, so these figures may overstate our errors up to twofold.", "doubts": ["Some of these results are doubtful; see the notes after them."], "with_the_phonons'_scattering": "Its phonons weren't calculated, so its stability is unchecked too.", "Hall_coefficient_at_295_K_for_assumed_scattering_1e-10_m3_C": {"r²SCAN": {"equal_mean_free_paths": {"field along a": 0.828, "field along c": -10.4, "mean": -2.9}, "equal_relaxation_times": {"field along a": 3.48, "field along c": -4.19, "mean": 0.92}}, "PBEsol": {"equal_mean_free_paths": {"field along a": 1.23, "field along c": -9.49, "mean": -2.35}, "equal_relaxation_times": {"field along a": 3.17, "field along c": -1.54, "mean": 1.6}}, "LAK": {"equal_mean_free_paths": {"field along a": 0.38, "field along c": -11.6, "mean": -3.6}, "equal_relaxation_times": {"field along a": 3.54, "field along c": -5.26, "mean": 0.611}}, "HSE06": {"equal_mean_free_paths": {"field along a": 1.24, "field along c": -11.6, "mean": -3.05}, "equal_relaxation_times": {"field along a": 3.21, "field along c": -4.11, "mean": 0.77}}, "r²SCAN with spin–orbit coupling": {"equal_mean_free_paths": {"field along a": 0.986, "field along c": -9.07, "mean": -2.37}, "equal_relaxation_times": {"field along a": 3.46, "field along c": -3.86, "mean": 1.02}}}, "its_mean_for_equal_paths": {"sign": "All 5 methods with a value have it negative, though they share that assumption.", "range_across_methods_1e-10_m3_C": 1.25, "as_percent_of_their_mean_size": 44.0, "equal_times_give_the_opposite_sign_in": ["r²SCAN", "PBEsol", "LAK", "HSE06", "r²SCAN with spin–orbit coupling"]}, "by_band_in_r²SCAN_for_equal_paths": {"about": "The bands near the Fermi level, upwards in energy, but for those with next to no part. Two that a screw axis sticks together on a face of the zone count as one.", "bands": [{"percent_of_the_conductivity": 15.7, "part_of_the_mean_Hall_coefficient_1e-10_m3_C": 2.26}, {"percent_of_the_conductivity": 31.6, "part_of_the_mean_Hall_coefficient_1e-10_m3_C": -0.484}, {"percent_of_the_conductivity": 16.0, "part_of_the_mean_Hall_coefficient_1e-10_m3_C": -0.282}, {"percent_of_the_conductivity": 17.1, "part_of_the_mean_Hall_coefficient_1e-10_m3_C": -0.419}, {"percent_of_the_conductivity": 19.2, "part_of_the_mean_Hall_coefficient_1e-10_m3_C": -3.77}, {"percent_of_the_conductivity": 0.4, "part_of_the_mean_Hall_coefficient_1e-10_m3_C": -0.203}]}, "magnetoresistance": {"about": "The rise of the resistivity in a field, in % and to no finer than 0.001, for equal paths. It depends only on the field times the path. A mean is over fields and currents along x, y and z. These values have no lab check.", "transverse_mean": {"r²SCAN": {"100 T nm": 5.6, "1000 T nm": 100.0}, "PBEsol": {"100 T nm": 6.0, "1000 T nm": 99.0}, "LAK": {"100 T nm": 5.3, "1000 T nm": 100.0}, "HSE06": {"100 T nm": 5.2, "1000 T nm": 100.0}, "r²SCAN with spin–orbit coupling": {"100 T nm": 5.1, "1000 T nm": 94.0}}, "longitudinal_mean": {"r²SCAN": {"100 T nm": 2.5, "1000 T nm": 31.0}, "PBEsol": {"100 T nm": 2.7, "1000 T nm": 32.0}, "LAK": {"100 T nm": 2.3, "1000 T nm": 29.0}, "HSE06": {"100 T nm": 2.3, "1000 T nm": 29.0}, "r²SCAN with spin–orbit coupling": {"100 T nm": 2.2, "1000 T nm": 29.0}}, "in_r²SCAN_at_100_T_nm": {"field along x": {"current along x": 3.4, "current along y": 6.8, "current along z": 3.7}, "field along y": {"current along x": 6.9, "current along y": 3.1, "current along z": 3.6}, "field along z": {"current along x": 6.4, "current along y": 6.4, "current along z": 1.1}}}, "Fermi_surface": {"r²SCAN": {"rho_lambda_1e-16_ohm_m2": {"along a": 17.5, "along c": 13.2, "mean": 15.8}, "mean_speed_1e5_m_s": 5.89, "ballistic_conductance_1e15_S_m2": {"(0001)": 0.494, "(10-10)": 0.428, "(11-20)": 0.425, "(10-11)": 0.51}}, "PBEsol": {"rho_lambda_1e-16_ohm_m2": {"along a": 17.6, "along c": 13.0, "mean": 15.8}, "mean_speed_1e5_m_s": 5.63, "ballistic_conductance_1e15_S_m2": {"(0001)": 0.5, "(10-10)": 0.428, "(11-20)": 0.426, "(10-11)": 0.513}}, "LAK": {"rho_lambda_1e-16_ohm_m2": {"along a": 18.1, "along c": 13.3, "mean": 16.1}, "mean_speed_1e5_m_s": 5.81, "ballistic_conductance_1e15_S_m2": {"(0001)": 0.488, "(10-10)": 0.416, "(11-20)": 0.414, "(10-11)": 0.501}}, "HSE06": {"rho_lambda_1e-16_ohm_m2": {"along a": 18.7, "along c": 14.3, "mean": 17.0}, "mean_speed_1e5_m_s": 7.17, "ballistic_conductance_1e15_S_m2": {"(0001)": 0.45, "(10-10)": 0.401, "(11-20)": 0.398, "(10-11)": 0.472}}, "r²SCAN with spin–orbit coupling": {"rho_lambda_1e-16_ohm_m2": {"along a": 17.8, "along c": 13.1, "mean": 15.9}, "mean_speed_1e5_m_s": 5.71, "ballistic_conductance_1e15_S_m2": {"(0001)": 0.495, "(10-10)": 0.424, "(11-20)": 0.421, "(10-11)": 0.508}}}, "at_0_K": {"Hall_coefficient_1e-10_m3_C": {"r²SCAN": {"equal_mean_free_paths": {"field along a": -0.51, "field along c": -13.2, "mean": -4.75}, "equal_relaxation_times": {"field along a": 3.01, "field along c": -5.92, "mean": 0.033}}}, "largest_change_of_a_component_with_finer_meshes_and_sheets_in_r²SCAN": {"equal_mean_free_paths": {"1e-10_m3_C": 0.052, "percent_of_the_largest_component": 0.4}, "equal_relaxation_times": {"1e-10_m3_C": 0.004, "percent_of_the_largest_component": 0.1}}}, "copper_calculated_likewise": {"Hall_coefficient_at_295_K_1e-10_m3_C": {"with_the_phonons'_scattering": {"r²SCAN": -0.399, "PBEsol": -0.389, "RPBE": -0.477}, "equal_mean_free_paths": {"r²SCAN": -0.357, "PBEsol": -0.358, "LAK": -0.35, "HSE06": -0.375}, "equal_relaxation_times": {"r²SCAN": -0.452, "PBEsol": -0.453, "LAK": -0.444, "HSE06": -0.472}}, "transverse_magnetoresistance_at_100_T_nm_percent": {"r²SCAN": 0.027, "PBEsol": 0.027, "LAK": 0.027, "HSE06": 0.028}}, "structure_in_r²SCAN": {"conventional_cell": {"lengths_A": [8.8646, 8.8646, 4.0294], "angles_deg": [90.0, 90.0, 120.0]}, "primitive_vectors_A": [[8.8646, 0.0, 0.0], [-4.4323, 7.6769, 0.0], [0.0, 0.0, 4.0294]], "fractional_sites": [["Lu", 0.0, 0.0, 0.0], ["Lu", 0.3333, 0.6667, 0.5], ["Lu", 0.6667, 0.3333, 0.5], ["Ni", 0.1808, 0.3617, 0.0], ["Ni", 0.6383, 0.8192, 0.0], ["Ni", 0.1808, 0.8192, 0.0], ["Ni", 0.8192, 0.6383, 0.0], ["Ni", 0.3617, 0.1808, 0.0], ["Ni", 0.8192, 0.1808, 0.0], ["Al", 0.5, 0.0, 0.0], ["Al", 0.0, 0.5, 0.0], ["Al", 0.5, 0.5, 0.0], ["Al", 0.2983, 0.0, 0.5], ["Al", 0.0, 0.2983, 0.5], ["Al", 0.7017, 0.7017, 0.5], ["Al", 0.7017, 0.0, 0.5], ["Al", 0.0, 0.7017, 0.5], ["Al", 0.2983, 0.2983, 0.5]]}, "notes_on_the_results": {"doubts": ["In HSE06 the program warned of a possible lower state, with a gap or unpaired spins, though true metals can get that warning too. None was searched for.", "The mean Hall coefficient's sign depends on the scattering: r²SCAN's for equal paths is the opposite of that for equal times, and so may be wrong."]}, "run_times": ["r²SCAN relaxation of the crystal, with a search for lower electronic states, in our DFT code (18 atoms): 420 s on 32 vCPUs (AMD EPYC 9755).", "r²SCAN Fermi sheets at 295 K, with their orbits in a magnetic field, in our DFT code, in which at least one calculation stopped for want of memory: 111 s on 16 vCPUs (Intel Xeon).", "r²SCAN Fermi sheets at 295 K, with their orbits in a magnetic field, in our DFT code (18 atoms): 596 s on 16 vCPUs (Intel Xeon).", "r²SCAN Fermi sheets at 0 K, with their orbits in a magnetic field, in our DFT code, 2 runs (18 atoms): 48 to 89 s each on 16 vCPUs (AMD EPYC).", "PBEsol Fermi sheets at 295 K, with their orbits in a magnetic field, in our DFT code, in which at least one calculation stopped for want of memory: 68 s on 16 vCPUs (AMD EPYC 9R45).", "PBEsol Fermi sheets at 295 K, with their orbits in a magnetic field, in our DFT code (18 atoms): 173 s on 16 vCPUs (AMD EPYC).", "LAK Fermi sheets at 295 K, with their orbits in a magnetic field, in our DFT code, in which at least one calculation stopped for want of memory: 268 s on 16 vCPUs (Intel Xeon).", "LAK Fermi sheets at 295 K, with their orbits in a magnetic field, in our DFT code (18 atoms): 88 s on 16 vCPUs (AMD EPYC).", "HSE06 Fermi sheets at 295 K, with their orbits in a magnetic field, in our DFT code, in which at least one calculation stopped for want of memory: 185 s on 16 vCPUs (AMD EPYC).", "HSE06 Fermi sheets at 295 K, with their orbits in a magnetic field, in our DFT code (18 atoms): 159 s on 16 vCPUs (AMD EPYC).", "r²SCAN with spin–orbit coupling Fermi sheets at 295 K, with their orbits in a magnetic field, in our DFT code, in which at least one calculation stopped for want of memory: 328 s on 16 vCPUs (AMD EPYC).", "r²SCAN with spin–orbit coupling Fermi sheets at 295 K, with their orbits in a magnetic field, in our DFT code (18 atoms): 153 s on 16 vCPUs (AMD EPYC 9R45).", "r²SCAN Fermi sheets at 295 K, for the sum over their triangles, in our DFT code, in which at least one calculation stopped for want of memory: 104 s on 16 vCPUs (Intel Xeon).", "r²SCAN Fermi sheets at 295 K, for the sum over their triangles, in our DFT code (18 atoms): 528 s on 32 vCPUs (AMD EPYC).", "PBEsol Fermi sheets at 295 K, for the sum over their triangles, in our DFT code, in which at least one calculation stopped for want of memory: 64 s on 16 vCPUs (AMD EPYC).", "PBEsol Fermi sheets at 295 K, for the sum over their triangles, in our DFT code (18 atoms): 109 s on 32 vCPUs (AMD EPYC).", "LAK Fermi sheets at 295 K, for the sum over their triangles, in our DFT code (18 atoms): 94 s on 16 vCPUs (AMD EPYC).", "HSE06 Fermi sheets at 295 K, for the sum over their triangles, in our DFT code (18 atoms): 121 s on 16 vCPUs (AMD EPYC).", "r²SCAN with spin–orbit coupling Fermi sheets at 295 K, for the sum over their triangles, in our DFT code, in which at least one calculation stopped for want of memory: 189 s on 16 vCPUs (AMD EPYC).", "r²SCAN with spin–orbit coupling Fermi sheets at 295 K, for the sum over their triangles, in our DFT code (18 atoms): 115 s on 32 vCPUs (AMD EPYC)."]}